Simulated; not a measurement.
{"formula": "Hf2Pt2SnGe", "space_group": "Pm", "property": "refractive index and optical absorption", "method": {"name": "r²SCAN by independent particles, moved to HSE06's gap, without excitons, local fields, phonons or spin–orbit coupling", "program": "dft", "known_error": "In our tests on 54 crystals with direct gaps over 1.2 eV, it missed the refractive index measured below the gap by 3% on average, while Abbe numbers were about a quarter too high, and absorption near the edge was often only half the measured."}, "notes": ["If p, d or f levels of Pt form a band edge, spin–orbit coupling mixes them, which can brighten a weak or forbidden transition, though not one that parity forbids.", "The onsets share the error of HSE06's gap. In our tests on nine compounds of Pd, Pt or Ir without moments, none an oxide, fluoride or chloride, HSE06 missed the measured gap by 0.3 eV on average, either way.", "The remaining notes are on the crystal's structure and ground state.", "In an intermetallic compound, boride, carbide or silicide of a transition metal, the gap in r²SCAN can be too wide as well as too narrow.", "With spin–orbit coupling a gap in r²SCAN is usually too narrow, so it needn't be nearer the real one than the gap without."], "caution": "Some of these results are doubtful; see the notes after them.", "values": {"refractive_index_at_long_wavelengths": 3.84, "electronic_permittivity": 14.8, "refractive_index_at_589_nm": 4.88, "refractive_index_at_589_nm_by_polarisation": {"at 6° from c": 4.87, "nearly perpendicular to the bc plane": 4.88, "along b": 4.9}, "birefringence_at_long_wavelengths": 0.003, "birefringence_at_589_nm": 0.023, "abbe_number": null, "onset_of_direct_absorption_at_1_per_μm_eV": 1.95, "onset_above_band_gap_eV": 0.62, "onset_of_direct_absorption_at_10_per_μm_eV": 2.37, "direct_absorption_at_589_nm_per_μm": 3.5, "efficiency_of_an_ideal_solar_cell_0.5_μm_thick_by_direct_absorption_percent": 15.9}, "structure": {"cell": {"a": 10.815, "b": 4.416, "c": 10.818, "beta": 109.5}, "sites": [["Hf", "1a", 0, 0, 0], ["Hf", "1a", 0.2441, 0, 0.7517], ["Hf", "1a", 0.4933, 0, 0.4897], ["Hf", "1a", 0.7492, 0, 0.2476], ["Hf", "1b", 0.1211, 0.5, 0.3674], ["Hf", "1b", 0.37, 0.5, 0.1225], ["Hf", "1b", 0.6267, 0.5, 0.8767], ["Hf", "1b", 0.8686, 0.5, 0.6216], ["Pt", "1a", 0.2442, 0, 0.9992], ["Pt", "1a", 0.497, 0, 0.7473], ["Pt", "1a", 0.7408, 0, 0.4919], ["Pt", "1a", 0.9981, 0, 0.244], ["Pt", "1b", 0.1201, 0.5, 0.6271], ["Pt", "1b", 0.3695, 0.5, 0.3662], ["Pt", "1b", 0.6271, 0.5, 0.1278], ["Pt", "1b", 0.8777, 0.5, 0.8773], ["Sn", "1a", 0.4977, 0, 0.999], ["Sn", "1a", 0.7472, 0, 0.7473], ["Sn", "1a", 0.9964, 0, 0.4972], ["Sn", "1b", 0.3708, 0.5, 0.6218], ["Ge", "1a", 0.2459, 0, 0.2454], ["Ge", "1b", 0.1212, 0.5, 0.8739], ["Ge", "1b", 0.6207, 0.5, 0.3703], ["Ge", "1b", 0.8736, 0.5, 0.1227]], "relaxed_in": "r²SCAN", "starting_structure": "a calculated one from the Open Quantum Materials Database"}, "ground_state": {"method": "r²SCAN", "program": "dft", "energy_above_hull_meV_per_atom": 15, "magnetic_order": "none"}, "notes_on_the_results": {"notes": ["Every transition is moved up by 0.19 eV, which makes the least direct gap 1.33 eV, as in HSE06. That is also its band gap.", "The transition across r²SCAN's least direct gap, at Γ, is weak: its Kane energy 2|p|²/m is 0.01 eV, as a mean over polarisations. That is summed over the 3 transitions within about 0.03 eV of the lowest. The first transition at that point whose mean Kane energy is 1 eV or more lies 0.61 eV higher.", "Direct absorption that is under 1 per μm, but can still matter in a thick piece, begins at the least direct gap of 1.33 eV.", "The polarisations' onsets lie close together: their spread, from where one reaches 1 per μm to where all do, is 0.01 eV.", "Up to 8 eV, the mean ε₂, smoothed by 0.1 eV, has peaks of 28 at 3.0 eV, 14 at 5.2 eV and 12 at 6.3 eV.", "Light of 589 nm lies above the direct gap, so the index there is the real part of a complex one, which we haven't tested and which can change fast with the wavelength. The mean index rises by 1.3013 from 656 to 486 nm, for an Abbe number of 3.0, which doesn't count, since the crystal absorbs at or near those wavelengths.", "Sunlight (AM1.5G) offers 35.2 mA/cm² above the band gap of 1.33 eV, of which a film 500 nm thick on a mirror, with no reflection at its front, absorbs 17.0. With only the radiative loss of a perfect absorber with that gap, a film's efficiency would be 15.9%.", "Spin–orbit coupling, which is left out, narrows the least direct gap by 0.10 eV, and may move the onsets by as much.", "The remaining notes are on the crystal's structure and ground state.", "The ground state's band edges weren't searched for again with spin–orbit coupling, so its gap with that may be too wide."]}, "run_times": {"this_property": ["HSE06 single point with band energies (24 atoms, 48 k-points, bands at 4 k-points): 3.1 min on 32 vCPUs (Intel Xeon).", "r²SCAN single point with independent-particle optics (24 atoms, 40 k-points, 20-point k-mesh for the optics, 406 bands, k·p interpolation between the k-points): 12 min on 4 vCPUs (Intel Xeon).", "r²SCAN single point with independent-particle optics (24 atoms, 40 k-points, 1 k-point for the optics, 114 empty bands): 5.6 min on 4 vCPUs (Intel Xeon).", "Together these used 2.8 vCPU-hours."]}}